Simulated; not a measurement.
{"formula": "Y4SiPS2", "space_group": "P2/m", "property": "electric field gradients and quadrupole couplings", "method": {"name": "r²SCAN", "program": "dft", "known_error": "In our tests on 74 crystals, 83 quadrupole couplings of various elements lay typically 10% from the measured ones, and within 25% four times in five, though small ones can be far off."}, "notes": ["The gradients are for atoms at rest. Vzz is the tensor's principal value of largest size. A coupling is the size of eQVzz/h, for the isotope's tabulated quadrupole moment Q (Stone, IAEA, INDC(NDS)-0833, 2021). A site's number counts its element's sites in the structure's order."], "caution": "Some of these results are doubtful; see the notes after them.", "structure": {"cell": {"a": 6.94, "b": 4.009, "c": 6.945, "beta": 109.49}, "sites": [["Y", "2m", 0.2415, 0, 0.7475], ["Y", "2n", 0.2441, 0.5, 0.2485], ["Si", "1a", 0, 0, 0], ["P", "1f", 0, 0.5, 0.5], ["S", "1e", 0.5, 0.5, 0], ["S", "1g", 0.5, 0, 0.5]], "relaxed_in": "r²SCAN", "starting_structure": "a calculated one from the Alexandria database"}, "values": {"sites": {"Y1": {"Vzz_1e21_V_per_m2": -1.86, "asymmetry": 0.32}, "Y2": {"Vzz_1e21_V_per_m2": 1.87, "asymmetry": 0.56}, "Si": {"Vzz_1e21_V_per_m2": -0.2, "asymmetry": 0.59}, "P": {"Vzz_1e21_V_per_m2": 0.8, "asymmetry": 0.43}, "S1": {"Vzz_1e21_V_per_m2": -1.42, "asymmetry": 0.22, "Vzz_axis": "at 40° to its shortest bond (to Y)", "isotope": "33S", "quadrupole_coupling_size_MHz": 2.38, "highest_NQR_line_MHz": 1.2}, "S2": {"Vzz_1e21_V_per_m2": -1.31, "asymmetry": 0.01, "Vzz_axis": "at 47° to its shortest bond (to Y)", "isotope": "33S", "quadrupole_coupling_size_MHz": 2.2, "highest_NQR_line_MHz": 1.1}}}, "ground_state": {"method": "r²SCAN", "program": "dft", "energy_above_hull_meV_per_atom": 15, "magnetic_order": "none"}, "notes_on_the_results": {"notes": ["By Löwdin's projections, S1's p orbital along the axis of Vzz holds 1.60 electrons, and the two across it 1.60 each on average; S2's p orbital along the axis of Vzz holds 1.60 electrons, and the two across it 1.60 each on average. These counts move charge from anions to cations, so they compare only between sites with like neighbours, and to about 0.03 electron. In our tests an imbalance of under 0.2 electron followed the gradient poorly.", "At Y1, Y2, Si and P, a coarser mesh of k-points may change the gradient by up to a quarter, or by 0.04 × 10²¹ V/m² where it is small."]}, "run_times": {"this_property": ["r²SCAN single point with electric field gradients, 2 runs (8 atoms): 11 s (1,008 k-points) and 15 s (2,000 k-points) on 16 vCPUs (AMD EPYC).", "r²SCAN single point (8 atoms, 432 k-points): 10 s on 16 vCPUs (AMD EPYC).", "Together these used 9.6 vCPU-minutes."]}}